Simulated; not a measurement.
{"formula": "TlSr2ScBr8", "space_group": "P2/m", "property": "relaxed structure and formation energy", "method": {"name": "r²SCAN+rVV10", "program": "our DFT code"}, "notes": ["A learned potential took the relaxation's first steps, and DFT finished it. No distortion of lower symmetry was looked for, except any that an order of spins or orbitals brings, so the crystal may be unstable against one.", "The values with spin–orbit coupling rest on a further run, with no atom moved. All the others leave it out. In our tests on six compounds, our DFT code and VASP differed by 0.01 eV per atom on average in the coupling's effect on the formation energy.", "The hull is built from a list of measured and predicted phases of these elements, in the same method. Most of those were relaxed by a learned potential and then loosely by DFT, which in a few left the potential's cell as it was.", "In our tests the cohesive energies of 22 transition metals missed by 0.4 eV per atom on average, and a compound carries its elements' errors in proportion.", "Without spin–orbit coupling, which lowers free atoms of Tl, Pb, Bi and Po, the cohesive energy is too high.", "A label such as Br1 counts that element's sites, in the structure's order.", "Our list of phases has no other structure of this formula, so none was compared.", "The gap of a halide in r²SCAN+rVV10 is typically 25 to 35% too narrow, by our tests."], "structure": {"cell": {"a": 6.627, "b": 9.182, "c": 6.93, "beta": 90.12}, "sites": [["Tl", "1a", 0, 0, 0], ["Sr", "2l", 0.5, 0.2539, 0.5], ["Sc", "1b", 0, 0.5, 0], ["Br", "2m", 0.2521, 0, 0.6209], ["Br", "2n", 0.2305, 0.5, 0.6742], ["Br", "4o", 0.2353, 0.2956, 0.1429]], "relaxed_in": "r²SCAN+rVV10", "before_relaxation": {"source": "a calculated one from the Alexandria database", "space_group": "P2/m", "cell": {"a": 6.774, "b": 9.341, "c": 7.084, "beta": 90.32}, "sites": [["Tl", "1a", 0, 0, 0], ["Sr", "2l", 0.5, 0.254, 0.5], ["Sc", "1b", 0, 0.5, 0], ["Br", "2m", 0.2642, 0, 0.6304], ["Br", "2n", 0.242, 0.5, 0.6859], ["Br", "4o", 0.224, 0.2976, 0.1527]]}}, "values": {"formation_energy_eV_per_atom": -1.948, "energy_above_hull_meV_per_atom": 86, "cohesive_energy_eV_per_atom": 3.81, "band_gap_eV": 2.54, "gap_is_direct": false, "least_direct_gap_eV": 2.58, "density_g_per_cm3": 4.19, "volume_Å3_per_atom": 35.14, "magnetic_order": "none", "formation_energy_with_spin_orbit_eV_per_atom": -1.93, "band_gap_with_spin_orbit_eV": 2.51, "least_direct_gap_with_spin_orbit_eV": 2.55, "dimensions_of_bonding": 3, "is_polar": false, "nearest_neighbours_Å": {"Sc–Br": 2.63, "Sr–Br": 2.97, "Tl–Br": 3.12}, "neighbours": {"Tl": "6 Br (2 at 3.12 and 4 at 3.28 Å) [TlBr₆ octahedron, angles 68 to 112°]", "Sr": "6 Br (2 at 2.97, 2 at 3.05 and 2 at 3.12 Å) [SrBr₆ octahedron, angles 77 to 101°]", "Sc": "6 Br (4 at 2.63 and 2 at 2.73 Å) [ScBr₆ octahedron]", "Br1": "2 Sr at 2.97 Å and 1 Tl at 3.12 Å", "Br2": "1 Sc at 2.73 Å and 2 Sr at 3.12 Å", "Br3": "1 Sc at 2.63 Å, 1 Sr at 3.05 Å and 1 Tl at 3.28 Å"}, "lowest_mixture_of_other_formulas": [{"formula": "TlSr2Br5", "space_group": "P2_1/c", "share_of_atoms": 0.667, "formation_energy_eV_per_atom": -2.073, "structure_is_from": "the Materials Project"}, {"formula": "ScBr3", "space_group": "R-3", "share_of_atoms": 0.333, "formation_energy_eV_per_atom": -1.954, "structure_is_by_analogy": true}], "energy_above_that_mixture_meV_per_atom": 86}, "notes_on_the_results": {"notes": ["Through its 6 Br, Tl shares edges with 2 Sc, and corners with 8 Sr. Through its 6 Br, Sr shares edges with 2 Sr, and corners with 4 Tl and 4 Sc. Through its 6 Br, Sc shares edges with 2 Tl, and corners with 8 Sr.", "The formation energy is relative to hcp Tl, fcc Sr (ferromagnetic in r²SCAN+rVV10, unlike the real metal; the moments lower that metal by about 8 meV per Sr atom), hcp Sc (ferromagnetic in r²SCAN+rVV10, unlike the real metal; the moments lower that metal by about 40 meV per Sc atom) and solid Br₂.", "No moments survive from a start with parallel spins.", "The band gap is indirect, from the zone-boundary point k = (0.5, 0.5, 0) to the zone-boundary point k = (0.5, 0.5, −0.5). The least direct gap lies at the zone-boundary point k = (0.5, 0.5, 0). Here k is in the reciprocal axes of the conventional cell."], "on_the_method": {"known_error": "On compounds with a large volume per atom in our tests, it missed measured formation enthalpies by 0.06 eV per atom and volumes by 1.7% on average. Its competing phases and elements may have used any of our builds. Put on one zero, their energies agreed within 0.13 meV per atom in nine of ten, but about one magnetic run in fifty ended in another state."}}, "run_times": {"relaxation_and_ground_state": ["The learned potential PET-MAD, first guess at the structure, which DFT may not use (12 atoms): 9 s on 4 vCPUs (AMD EPYC).", "Our DFT code, r²SCAN+rVV10 single point, 2 runs (12 atoms): 11 s (16 k-points) and 15 s (24 k-points, spin-polarised) on 4 vCPUs (Intel Xeon).", "Our DFT code, r²SCAN+rVV10 relaxation, 2 runs (12 atoms): 11 s (96 k-points, 2 steps) and 16 s (24 k-points, 7 steps) on 16 vCPUs (Intel Xeon).", "Our DFT code, r²SCAN+rVV10 single point with band energies, 2 runs (12 atoms, 24 k-points): 12 s (bands at 70 k-points) and 23 s (bands at 38 k-points) on 16 vCPUs (Intel Xeon).", "Our DFT code, r²SCAN+rVV10+SOC single point with band energies (12 atoms, 16 k-points, bands at 12 k-points): 13 s on 16 vCPUs (Intel Xeon).", "Together these used 22 vCPU-minutes."]}}